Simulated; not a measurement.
{"formula": "Fe14CoAl", "space_group": "Cmmm", "property": "orbital make-up of the electronic states", "method": {"name": "r²SCAN, with Löwdin's projections of the states", "program": "our DFT code", "known_error": "In our tests on 61 crystals, our DFT code and VASP agreed within 0.05 eV on a centre and 1 point on a share nine times in ten, but another choice of orbitals often changes a share by 10 to 60% of itself, and typically moves a centre by 0.1 eV, or by 0.3 for an early metal's d and 0.7 for a metal's p."}, "notes": ["Our DFT code projects the states on free atoms' orbitals, made orthogonal by Löwdin's method, and our own script averages over energy, so counts and shares are approximate.", "A shell's centre is the mean energy of the middle 80% of its filled states, over all its element's atoms, and its marks are the means around their 10% and 90% points. Its count includes its share of the bonds, so a formally empty shell has one too.", "Energies are from the Fermi level, and states are counted down to −12 eV, or −17 for Al 3p. A shell may have gaps between its marks, so its centre is a mean and needn't be a level. Weight in a distant band can pull a mark far out, and the centre too.", "Densities of states are of both spins, and are converged to about 5%, except beside narrow peaks and in dips. Those at the Fermi level are averaged over about 0.1 eV, so beside a steep edge they take in its tail.", "The rest of the states lies in shells that aren't named, such as most elements' outer s, or in no orbital, as between the atoms. Most metals' empty p shells aren't projected on, so their neighbours' counts and shares take in part of that weight.", "The remaining notes are on the crystal's structure and ground state.", "r²SCAN puts the magnetic metals Cr, Fe and Co too low in energy beside many of their compounds, so one that has been made can seem unstable, most of all where that element is among its competing phases.", "r²SCAN can give a metal moments that are too large, or that the real one lacks, and can choose the wrong order."], "structure": {"cell": {"a": 5.775, "b": 8.08, "c": 8.069}, "sites": [["Fe", "2a", 0, 0, 0], ["Fe", "2b", 0.5, 0, 0], ["Fe", "4e", 0.25, 0.25, 0], ["Fe", "4f", 0.25, 0.25, 0.5], ["Fe", "8n", 0, 0.2452, 0.2513], ["Fe", "8o", 0.2583, 0, 0.2485], ["Co", "2c", 0.5, 0, 0.5], ["Al", "2d", 0, 0, 0.5]], "relaxed_in": "r²SCAN", "starting_structure": "a calculated one from the Alexandria database"}, "values": {"filled_shells": {"Fe 3d": {"electrons_per_atom": 6.8, "centre_eV": -2.43, "lower_mark_eV": -4.5, "upper_mark_eV": -0.8}, "Co 3d": {"electrons_per_atom": 7.7, "centre_eV": -2.73, "lower_mark_eV": -4.7, "upper_mark_eV": -1.3}, "Al 3p": {"electrons_per_atom": 2.8, "centre_eV": -3.89, "lower_mark_eV": -6.5, "upper_mark_eV": -1.1}}, "states_at_the_fermi_level_per_eV_per_atom": 0.48, "mean_states_per_eV_per_atom_in_ranges_from_the_fermi_level": {"−1.5 to 0 eV": 1.26, "−0.3 to 0 eV": 0.58, "0 to 0.3 eV": 0.48, "0 to 1.5 eV": 0.55}, "shares_at_the_fermi_level_percent": {"Fe 3d": 80, "Al 3p": 3, "Co 3d": 2, "the rest": 15}, "states_at_the_fermi_level_per_eV_per_atom_of_its_element": {"Fe 3d": 0.44, "Co 3d": 0.18, "Al 3p": 0.22}}, "ground_state": {"method": "r²SCAN", "program": "our DFT code", "energy_above_hull_meV_per_atom": 11, "magnetic_order": "ferromagnetic"}, "notes_on_the_results": {"notes": ["Within 1.5 eV of the Fermi level the density of states, per eV and atom and averaged over about 0.1 eV, is highest (1.74) at −1.35 eV. Within 1.5 eV of the Fermi level it is lowest (0.39) at +0.35 eV."]}, "run_times": {"this_property": ["Our DFT code, r²SCAN single point with density of states (16 atoms, 320 k-points, 1,568-point k-mesh for the density of states, spin-polarised): 2.2 min on 16 vCPUs (AMD EPYC)."]}}